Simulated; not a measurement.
{"formula": "Sr4BiS2", "space_group": "Cmcm", "property": "band gap", "method": {"name": "HSE06, without phonons or spin–orbit coupling, but for the values that name the coupling", "program": "dft", "known_error": "We have no test on such magnets, and in our tests on 44 magnetic insulators of 3d metals HSE06 missed the measured gap by 0.7 eV on average."}, "notes": ["Whether the gap is direct is judged in the zone of the magnetic cell, which is twice as large as the crystal's primitive cell and folds its bands.", "That is with the moments along c, and is only an estimate, since a magnet's band edges may be other states in the two methods.", "The remaining notes are on the crystal's structure and ground state.", "r²SCAN+rVV10 can choose the wrong magnetic order, or give one to a crystal that really has none."], "caution": "The crystal's structure or ground state is in some doubt; see the notes after the results.", "structure": {"cell": {"a": 4.479, "b": 14.139, "c": 14.53}, "sites": [["Sr", "4a", 0, 0, 0], ["Sr", "4c", 0, 0.4372, 0.25], ["Sr", "8f", 0, 0.2665, 0.6197], ["Bi", "4c", 0, 0.1121, 0.25], ["S", "8f", 0, 0.3671, 0.0554]], "relaxed_in": "r²SCAN+rVV10", "starting_structure": "a calculated one from the Alexandria database"}, "values": {"band_gap_eV": 0.63, "gap_type": "indirect", "least_direct_gap_eV": 0.72, "band_gap_with_spin_orbit_eV": 0.59}, "ground_state": {"method": "r²SCAN+rVV10", "program": "dft", "energy_above_hull_meV_per_atom": 68, "band_gap_eV": 0.42, "band_gap_with_spin_orbit_eV": 0.37, "magnetic_order": "antiferromagnetic"}, "notes_on_the_results": {"notes": ["The gap with spin–orbit coupling is HSE06's, less the 0.04 eV that the coupling takes from the gap in r²SCAN+rVV10 on this structure.", "The coupling changes the ground state's gap by at most a third, and on average narrows its direct gaps by under a third of the least one, so the bands are taken not to be inverted by it.", "The remaining notes are on the crystal's structure and ground state.", "The ground state's band edges weren't searched for again with spin–orbit coupling, so its gap with that may be too wide."]}, "run_times": {"this_property": ["HSE06 single point with band energies (28 atoms, 6 k-points, bands at 7 k-points, spin-polarised): 65 s on 32 vCPUs (Intel Xeon)."]}}